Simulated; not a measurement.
{"formula": "Cu2ScGaO4", "space_group": "P-3m1", "property": "relaxed structure and formation energy", "method": {"name": "r²SCAN", "program": "dft", "known_error": "On oxides and halides in our tests, it missed measured formation enthalpies by 0.07 eV per atom and volumes by 1% on average. Its competing phases and elements may have used any of our builds. Put on one zero, their energies agreed within 0.13 meV per atom in nine of ten, but about one magnetic run in fifty ended in another state."}, "notes": ["A learned potential took the relaxation's first steps, and DFT finished it. No distortion of lower symmetry was looked for, except any that an order of spins or orbitals brings, so the crystal may be unstable against one.", "The hull is built from a list of measured and predicted phases of these elements, in the same method. Most of those were relaxed by a learned potential and then loosely by DFT, which in a few left the potential's cell as it was.", "In our tests the cohesive energies of 22 transition metals missed by 0.4 eV per atom on average, and a compound carries its elements' errors in proportion.", "A label such as O1 counts that element's sites, in the structure's order.", "The formation energy is relative to fcc Cu, hcp Sc (ferromagnetic in r²SCAN, unlike the real metal; the moments lower that metal by about 40 meV per Sc atom), α-Ga and O₂ molecules.", "Our list of phases has no other structure of this formula, so none was compared.", "r²SCAN binds monovalent Cu in oxides too weakly against divalent Cu and the metal, by about 0.1 eV for each Cu atom in our test against measurement. So it makes Cu₂O unstable against CuO and Cu, though the real one is stable.", "r²SCAN puts Cu's and Ag's filled d levels too high, so such a compound's gap is typically 0.8 to 1.5 eV too narrow, and can close."], "structure": {"cell": {"a": 3.092, "c": 11.411}, "sites": [["Cu", "2d", "1/3", "2/3", 0.2538], ["Sc", "1a", 0, 0, 0], ["Ga", "1b", 0, 0, 0.5], ["O", "2d", "1/3", "2/3", 0.0937], ["O", "2d", "1/3", "2/3", 0.4154]], "relaxed_in": "r²SCAN", "before_relaxation": {"source": "a calculated one from the Open Quantum Materials Database", "space_group": "P-3m1", "cell": {"a": 3.087, "c": 11.458}, "sites": [["Cu", "2d", "1/3", "2/3", 0.2533], ["Sc", "1a", 0, 0, 0], ["Ga", "1b", 0, 0, 0.5], ["O", "2d", "1/3", "2/3", 0.0942], ["O", "2d", "1/3", "2/3", 0.414]]}}, "values": {"formation_energy_eV_per_atom": -2.018, "energy_above_hull_meV_per_atom": 38, "cohesive_energy_eV_per_atom": 5.27, "band_gap_eV": 1.39, "gap_is_direct": false, "least_direct_gap_eV": 2.06, "density_g_per_cm3": 5.37, "volume_Å3_per_atom": 11.81, "magnetic_order": "none", "dimensions_of_bonding": 3, "is_polar": false, "nearest_neighbours_Å": {"Cu–O": 1.83, "Ga–O": 2.03, "Sc–O": 2.08}, "neighbours": {"Cu": "2 O at 1.83 and 1.84 Å (180° apart)", "Sc": "6 O at 2.08 Å [ScO₆ octahedron, angles 84 to 96°]", "Ga": "6 O at 2.03 Å [GaO₆ octahedron, angles 81 to 99°]", "O1": "1 Cu at 1.83 Å and 3 Sc at 2.08 Å", "O2": "1 Cu at 1.84 Å and 3 Ga at 2.03 Å"}, "shortest_distances_of_other_pairs_Å": {"Cu–Cu": 3.09, "Sc–Sc": 3.09, "Ga–Ga": 3.09, "Cu–Ga": 3.33, "Cu–Sc": 3.4}, "lowest_mixture_of_other_formulas": [{"formula": "CuGaO2", "space_group": "R-3m", "share_of_atoms": 0.5, "formation_energy_eV_per_atom": -1.509, "structure_is_from": "the Materials Project"}, {"formula": "Sc2O3", "space_group": "Ia-3", "share_of_atoms": 0.312, "formation_energy_eV_per_atom": -3.857, "structure_is_from": "the Materials Project"}, {"formula": "CuO", "space_group": "C2/c", "share_of_atoms": 0.125, "formation_energy_eV_per_atom": -0.771, "structure_is_from": "the Materials Project"}, {"formula": "Cu", "share_of_atoms": 0.062}], "energy_above_that_mixture_meV_per_atom": 38}, "notes_on_the_results": {"notes": ["Through its 6 O, Sc shares edges with 6 Sc. Through its 6 O, Ga shares edges with 6 Ga. That count leaves out Cu.", "The relaxed crystal is itself among the listed phases, one from OQMD.", "No moments survive from a start with parallel spins.", "The band gap is indirect, from a point near k = (0.38, 0.23, 0.5) to Γ. The least direct gap lies at Γ. Here k is in the reciprocal axes of the conventional cell."]}, "run_times": {"relaxation_and_ground_state": ["The learned potential PET-MAD, first guess at the structure, which DFT may not use (8 atoms): 11 s on 4 vCPUs (AMD EPYC).", "r²SCAN single point, 2 runs (8 atoms): 8 s (144 k-points, spin-polarised) and 9 s (576 k-points) on 4 vCPUs (AMD EPYC).", "r²SCAN relaxation (8 atoms, 144 k-points, 4 steps): 8 s on 4 vCPUs (AMD EPYC).", "r²SCAN single point with band energies, 4 runs (8 atoms, 144 k-points): from 6 s (bands at 21 k-points) to 12 s (bands at 96 k-points) on 4 vCPUs (AMD EPYC), summing to 38 s.", "Together these used 4.9 vCPU-minutes."]}}